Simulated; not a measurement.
{"formula": "Ho2O2(CN2)", "space_group": "P-3m1", "property": "Seebeck coefficient against doping and temperature", "of": {"carriers": "holes"}, "method": {"name": "Boltzmann equation at a constant relaxation time, on r²SCAN's bands with spin–orbit coupling", "program": "VASP 6.6.1 and BoltzTraP2 26.3.1", "known_error": "In our only tests with gaps over 1 eV in r²SCAN, on three oxides and TiCoSb, whose gaps reach 2.2 eV, it fell short of all 14 measured coefficients, typically by a third. Our checks add no k-points between the lines that a note describes, so a value can occasionally be off by several times what they show, above all where many bands cross near an edge, as in a supercell."}, "notes": ["The bands are VASP's, with its own PAW files, since our DFT code can't give spin–orbit coupling with the PAW files that we made to hold 4f in the core. So their gap without the coupling can differ from the ground state's.", "Each mass is that of one parabolic band with as many holes and the same conductivity or Seebeck coefficient.", "The values without an axis are for grains of all orientations side by side.", "While one sign of carrier conducts, the coefficient depends on how the relaxation time changes with energy, and not on its length. The second set of values has scattering in proportion to the density of states, which in doped crystals missed measurements by more, nearly always falling short, and sometimes had the wrong sign.", "Doping only moves the Fermi level in the static crystal's bands, which is crude at 10²¹ per cm³. Phonon drag and polarons are left out, and whether the crystal can be so doped or so heated isn't calculated.", "The remaining notes are on the crystal's structure and ground state.", "Ho is calculated as trivalent, with its 4f electrons held in the core, so their moment and levels are left out. Its PAW file is pslibrary's, regenerated with an added f projector that was set by agreement with VASP.", "The gap in r²SCAN is usually too narrow, but the 4f levels that are left out, above all Pr's and Tb's, can really lie inside a wide gap, and make the real one narrower still."], "caution": "Some of these results are doubtful; see the notes after them.", "structure": {"cell": {"a": 3.679, "c": 8.131}, "sites": [["Ho", "2d", "1/3", "2/3", 0.3233], ["C", "1a", 0, 0, 0], ["O", "2d", "1/3", "2/3", 0.6026], ["N", "2c", 0, 0, 0.1509]], "relaxed_in": "r²SCAN", "starting_structure": "a calculated one from the Materials Project"}, "values": {"net_doping_per_cm3": [1e+18, 1e+19, 1e+20, 1e+21], "seebeck_coefficient_microvolt_per_K": {"300 K": [723, 525, 327, 140], "600 K": [798, 599, 401, 206], "900 K": [838, 640, 441, 244]}, "seebeck_coefficient_with_scattering_by_density_of_states_microvolt_per_K": {"300 K": [689, 490, 293, 111], "600 K": [762, 564, 366, 174], "900 K": [801, 602, 404, 208]}, "seebeck_coefficient_by_axis_microvolt_per_K": {"a": {"300 K": [720, 521, 323, 134], "600 K": [786, 588, 389, 192], "900 K": [819, 621, 422, 224]}, "c": {"300 K": [734, 535, 338, 155], "600 K": [827, 629, 431, 237], "900 K": [875, 677, 478, 281]}}, "conductivity_over_relaxation_time_1e18_per_ohm_m_s": {"300 K": [0.0078, 0.078, 0.79, 8.9], "600 K": [0.0088, 0.088, 0.88, 9.1], "900 K": [0.0088, 0.088, 0.88, 8.8]}, "conductivity_over_relaxation_time_by_axis_1e18_per_ohm_m_s": {"a": {"300 K": [0.0089, 0.089, 0.9, 9.8], "600 K": [0.0094, 0.094, 0.94, 9.5], "900 K": [0.0088, 0.088, 0.88, 8.6]}, "c": {"300 K": [0.0057, 0.057, 0.58, 6.9], "600 K": [0.0075, 0.075, 0.76, 8.3], "900 K": [0.0088, 0.088, 0.89, 9.3]}}, "fermi_level_below_the_valence_band_top_eV": {"300 K": [-0.15, -0.09, -0.03, 0.06], "600 K": [-0.35, -0.23, -0.11, 0.03], "900 K": [-0.57, -0.39, -0.21, -0.01]}, "conductivity_mass_in_electron_masses": {"300 K": [3.6, 3.6, 3.5, 3.2], "600 K": [3.2, 3.2, 3.2, 3.1], "900 K": [3.2, 3.2, 3.2, 3.2]}, "seebeck_mass_in_electron_masses": {"300 K": [5.9, 5.9, 5.9, 5.5], "600 K": [5.3, 5.3, 5.2, 5.0], "900 K": [4.8, 4.8, 4.8, 4.6]}, "highest_power_factor_over_relaxation_time_1e10_W_per_m_K2_s": {"300 K": 17, "600 K": 38, "900 K": 53}, "doping_at_that_power_factor_per_cm3": {"300 K": 1e+21, "600 K": 1e+21, "900 K": 1e+21}, "seebeck_coefficient_at_that_power_factor_microvolt_per_K": {"300 K": 140, "600 K": 206, "900 K": 244}, "gap_of_these_bands_eV": 4.36}, "ground_state": {"method": "r²SCAN", "program": "our DFT code", "energy_above_hull_meV_per_atom": 0, "magnetic_order_without_4f_moments": "none"}, "notes_on_the_results": {"notes": ["The bands have a gap of 4.36 eV, against a gap of 4.39 eV without spin–orbit coupling. The 4f electrons of Ho are held in the core. That leaves out their moments, which would scatter the carriers, and their levels, which may lie in the gap and trap them.", "Within 0.3 eV of their top, the valence bands have maxima at Γ (one valley) and at Γ (one valley, 0.07 eV lower).", "The sums count the calculated bands' states within 1.2 eV of the band edges, with BoltzTraP2's limit on the Fermi function's argument (fd._FD_XMAX) set to 60. For the second set, our script finds the mean squared velocity at each energy in bins of 0.005 meV, on up to eight randomly shifted k-meshes.", "BoltzTraP2 interpolated the bands from 477 k-points that symmetry leaves distinct, and misses further points near the edges by about 1 meV. The crystal's lattice planes lie up to 8.1 Å apart, so each k-point near a band edge was put on a line of 20 across the zone, at right angles to those planes. As a check, the sums were repeated with lines of half as many, and with a Fourier series that is smoother from one line to the next, each time with other random shifts. That changes the given tables of Seebeck coefficients and conductivities by 1% or less, with a coefficient's size taken as at least 86 μV/K and at most 500.", "The highest power factor is sought among the dopings of 10¹⁷ to 10²¹ per cm³ that give the coefficient the carriers' own sign, and leave the Fermi level within 0.5 eV of the gap. At 300, 600 and 900 K it is still rising at one of those limits.", "The remaining notes are on the crystal's structure and ground state.", "An estimate puts this formula's other structure higher. It rests on a stored DFT result in VASP's r²SCAN, shifted by a fit to the scale of our DFT code's r²SCAN. Only the shift depends on a structure that a learned potential relaxed."]}, "run_times": {"this_property": ["VASP, r²SCAN single point, 2 runs (7 atoms): 31 s (75 k-points, light settings) and 39 s (243 k-points) on 4 vCPUs (AMD EPYC).", "VASP, r²SCAN single point with band energies, 3 runs (7 atoms, 108 k-points): from 42 s (bands at 21 k-points) to 2.0 min (bands at 154 k-points) on 4 vCPUs (AMD EPYC), summing to 3.5 min.", "VASP, r²SCAN+SOC single point with band energies, 4 runs (7 atoms, 108 k-points): from 5.7 min (bands at 58 k-points) to 8.7 min (bands at 173 k-points) on 16 vCPUs (AMD EPYC), summing to 31 min.", "BoltzTraP2, band interpolation and Boltzmann transport, 3 runs (7 atoms, 10 bands): from 49 s (242 irreducible k-points) to 65 s (477 irreducible k-points) on 4 vCPUs (AMD EPYC), summing to 2.9 min.", "BoltzTraP2, band interpolation and search for valleys (7 atoms, 10 bands, 138 irreducible k-points): 3 s on 4 vCPUs (AMD EPYC).", "Together these used 8.8 vCPU-hours."]}}